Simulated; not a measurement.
{"formula": "CuF2", "space_group": "Pbcn", "property": "magnetic ground state among collinear orders", "method": {"name": "r²SCAN", "program": "dft", "known_error": "On insulators without a U in our tests, it told rightly whether a magnet has a net moment or is an antiferromagnet in 124 of 135, missed measured ordered moments by 0.4 μB on average, and gave an order to 9 of 22 that really have none. Its competing phases and elements may have used any of our builds. Put on one zero, their energies agreed within 0.13 meV per atom in nine of ten, but about one magnetic run in fifty ended in another state."}, "notes": ["The moments are spins alone, and a site's is that within a sphere whose radius is about 0.4 of its atom's shortest bond."], "caution": "Some of these results are doubtful; see the notes after them.", "structure": {"cell": {"a": 4.493, "b": 5.35, "c": 5.671}, "sites": [["Cu", "4c", 0, 0.1559, 0.25], ["F", "8d", 0.2433, 0.1006, 0.615]], "relaxed_in": "r²SCAN", "starting_structure": "a calculated one from the Open Quantum Materials Database"}, "values": {"magnetic_order": "antiferromagnetic", "kind_of_order_is_decided_in_this_method": true, "net_moment_μB_per_formula_unit": 0.0, "site_moments_μB": {"Cu": [0.74, -0.74]}, "list_of_orders": [{"order": "the ground state's order (spins opposed in all of the Cu–Cu pairs at 3.29 Å, all at 3.48 Å and all at 4.66 Å)", "energy_meV_per_magnetic_atom": -24}, {"order": "spins opposed in half of the Cu–Cu pairs at 3.29 Å, all at 3.48 Å and half at 4.66 Å", "energy_meV_per_magnetic_atom": -22}, {"order": "spins opposed in none of the Cu–Cu pairs at 3.29 Å, all at 3.48 Å and none at 4.66 Å", "energy_meV_per_magnetic_atom": -19.3}, {"order": "spins opposed in none of the Cu–Cu pairs at 3.29 Å, half at 3.48 Å and none at 4.66 Å", "energy_meV_per_magnetic_atom": -11.7}, {"order": "parallel spins", "energy_meV_per_magnetic_atom": 0}]}, "ground_state": {"method": "r²SCAN", "program": "dft", "energy_above_hull_meV_per_atom": 7}, "notes_on_the_results": {"notes": ["By their coarse meshes of k-points, the list's energies can be several meV off.", "The crystal lies 7 meV per atom above another structure of this formula, a measured one (COD 1533167) in space group P2_1/c.", "Spins are opposed in all of the Cu–Cu pairs at 3.29 Å and in all at 3.49 Å. The spins form alternating (101) layers, 1.8 Å apart.", "This is the lowest state found from 20 collinear starts. The list's distances and energies, per Cu, are from rougher runs with fewer k-points, on the structure relaxed from parallel spins. With the two compared states relaxed and with the full k-points, this state lies 27 meV per Cu below parallel spins. The list leaves out further states, from −11.6 up.", "Without a U, the gap in r²SCAN of a compound with moments on an open d shell can be several times too narrow."]}}